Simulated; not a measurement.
{"formula": "Hf4FeCo", "space_group": "I422", "property": "electric field gradients and quadrupole couplings", "method": {"name": "r²SCAN", "program": "dft", "known_error": "In our tests on 74 crystals, none a known magnet or with a U, 83 quadrupole couplings lay typically 10% from the measured ones, but small ones can be far off, and in four salts with nearly degenerate d orbitals Fe's Mössbauer splittings were mostly 1.6 to 3 times too large."}, "notes": ["The gradients are for atoms at rest. Vzz is the tensor's principal value of largest size. A coupling is the size of eQVzz/h, for the isotope's tabulated quadrupole moment Q (Stone, IAEA, INDC(NDS)-0833, 2021).", "Spin–orbit coupling is left out, which can move the gradients at and beside Hf. In our tests it moved some heavy elements' by next to nothing, and Bi's in Bi₂Se₃ by over half.", "The gradients are those of the magnetic state, whose order, uneven filling of the orbitals or slight distortion can give a site a gradient or an asymmetry that the structure's symmetry forbids. Where it makes a site's atoms differ, the largest is given. An NQR line leaves out the hyperfine field of that order, which would split it.", "The remaining notes are on the crystal's structure and ground state.", "r²SCAN puts the magnetic metals Cr, Fe and Co too low in energy beside many of their compounds, so one that has been made can seem unstable, most of all where that element is among its competing phases.", "r²SCAN can give a metal moments that are too large, or that the real one lacks, and can choose the wrong order."], "caution": "Some of these results are doubtful; see the notes after them.", "structure": {"cell": {"a": 6.206, "c": 5.601}, "sites": [["Hf", "8j", 0.3228, 0.8228, 0.25], ["Fe", "2a", 0, 0, 0], ["Co", "2b", 0, 0, 0.5]], "relaxed_in": "r²SCAN", "starting_structure": "a calculated one from the Alexandria database"}, "values": {"sites": {"Hf": {"Vzz_1e21_V_per_m2": 21.6, "asymmetry": 0.76, "isotope": "177Hf", "quadrupole_coupling_size_MHz": 1757, "highest_NQR_line_MHz": 353}, "Fe": {"Vzz_1e21_V_per_m2": -4.21, "asymmetry": 0.09}, "Co": {"Vzz_1e21_V_per_m2": -3.52, "asymmetry": 0.08, "Vzz_axis": "along c (towards a neighbouring Fe)", "isotope": "59Co", "quadrupole_coupling_size_MHz": 35.7, "highest_NQR_line_MHz": 7.64}}}, "ground_state": {"method": "r²SCAN", "program": "dft", "energy_above_hull_meV_per_atom": 88, "magnetic_order": "antiferromagnetic"}, "notes_on_the_results": {"notes": ["By Löwdin's projections, Co's d orbitals hold 7.87 electrons, and dxy + dx²−y² − (dxz + dyz)/2 − dz² is −0.01, with z along the axis of Vzz. These counts move charge from anions to cations, so they compare only between sites with like neighbours, and to about 0.03 electron. A positive imbalance makes Vzz more positive, but uneven p orbitals, which aren't counted, often outweigh it.", "At Hf and Fe, a coarser mesh of k-points may change the gradient by up to a quarter, or by 0.04 × 10²¹ V/m² where it is small.", "The remaining notes are on the crystal's structure and ground state.", "In its magnetic order, a distortion strains the crystal by up to 0.3%, which is averaged out in the structure that is given."]}, "run_times": {"this_property": ["r²SCAN single point with electric field gradients, 2 runs (12 atoms, spin-polarised): 2.4 min (384 k-points) and 3.5 min (864 k-points) on 16 vCPUs (AMD EPYC).", "r²SCAN single point (12 atoms, 384 k-points, spin-polarised): 2.5 min on 16 vCPUs (AMD EPYC).", "Together these used 2.2 vCPU-hours."]}}